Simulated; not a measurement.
{"formula": "K3Sc2NpSe6", "space_group": "C2/m", "property": "Bader charges", "method": {"name": "r²SCAN+rVV10, with Bader's analysis of the density", "program": "our DFT code", "known_error": "In our tests on over 100 crystals, our DFT code's and VASP's mean charges of an element differed by 0.01 e in the median, and by about 0.3 e at most, in perchlorates, where our DFT code's match a calculation with all the electrons."}, "notes": ["A Bader charge is not an oxidation state: in a salt it's usually smaller, and in an alloy it also counts how the atoms share the space.", "Our own script averages the atoms' charges, and gives any maximum of the density on a bond between two like atoms of a non-metal or metalloid to those atoms.", "The remaining notes are on the crystal's structure and ground state.", "A partly filled 5f shell has several states in r²SCAN, and a calculation can end in one that is up to 0.1 eV per atom above the lowest, with another gap and another ranking of the magnetic orders.", "The ground state's moments on neptunium are the spins alone, without the orbital moments that spin–orbit coupling brings. The real moments on neptunium, and their order, may be quite different, or they may vanish.", "r²SCAN puts the filled 5f levels of neptunium too high and the empty ones too low, so the real gap may be much wider than r²SCAN's.", "r²SCAN+rVV10 can choose the wrong magnetic order, or give one to a crystal that really has none."], "caution": "The crystal's structure or ground state is in some doubt; see the notes after the results.", "values": {"mean_charges_e": {"K": 0.79, "Sc": 1.82, "Np": 1.8, "Se": -1.3}, "mean_basin_volumes_Å3": {"K": 21.1, "Sc": 11.1, "Np": 21.8, "Se": 36.6}}, "structure": {"cell": {"a": 7.08, "b": 12.263, "c": 7.895, "beta": 107.45}, "sites": [["K", "2a", 0, 0, 0], ["K", "4g", 0, 0.3375, 0], ["Sc", "4h", 0, 0.1671, 0.5], ["Np", "2d", 0, 0.5, 0.5], ["Se", "4i", 0.2155, 0, 0.701], ["Se", "8j", 0.2435, 0.3243, 0.7023]], "relaxed_in": "r²SCAN+rVV10", "starting_structure": "a calculated one from the Alexandria database"}, "ground_state": {"method": "r²SCAN+rVV10", "program": "our DFT code", "energy_above_hull_meV_per_atom": null, "magnetic_order": "ferromagnetic", "kind_of_order_is_decided_in_this_method": false}, "notes_on_the_results": {"notes": ["The remaining notes are on the crystal's structure and ground state.", "The magnetic order is undecided, since the lowest states are too close to rank with confidence. The spins lie 7.1 Å or more apart and hardly couple, so they would be paramagnetic at all but the lowest temperatures.", "The gap depends on the order: in r²SCAN+rVV10 and on the same k-points, another state, with opposed spins and no net moment, has a gap that is 0.16 eV wider.", "The f electrons can settle in several states here, and a plain start needn't reach the lowest. So after a first relaxation and search of the magnetic orders, our DFT code searched for it, on coarse settings and with no symmetry imposed. The r²SCAN+rVV10 structure and order were then found again, starting from that search's orbitals, which may have less symmetry than the structure that is given. A lower state may still exist, as in a larger cell. The crystal isn't compared with competing phases, since their orbitals weren't searched in that way. The ground state wasn't run with spin–orbit coupling, since such a run can't be started from chosen orbitals here."]}, "run_times": {"this_property": ["Our DFT code, r²SCAN+rVV10 single point with Bader charges (12 atoms, 144 k-points, spin-polarised): 9.4 min on 4 vCPUs (Intel Xeon)."]}}